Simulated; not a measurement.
{"formula": "Ba4Ir3O10", "space_group": "P2_1/c", "property": "shifts of the vibrations at Γ with pressure", "method": {"name": "harmonic modes at Γ, from force constants by displacements in r²SCAN, in cells with 2% less and more volume, with the shape and atoms relaxed, in the same magnetic order", "program": "The DFT code, with our own scripts for the modes and their slopes", "known_error": "In our only test on a metal, Sb, the slope was nearly twice the measured one, while in 14 insulators without moments, half of 62 measured slopes, all under 10 cm⁻¹ per GPa, were met within 0.4."}, "notes": ["A Grüneisen parameter is −d ln ν/d ln V, and a slope is that times the frequency over the bulk modulus, both at zero pressure and 0 K.", "Under 50 cm⁻¹ neither a Grüneisen parameter nor a slope counts as a value, since a small error in the forces can change them much.", "In our tests, two codes' Grüneisen parameters differed by up to 0.15 for lines above 170 cm⁻¹, and mostly by up to 0.4 for those from 90 to 150, and none under 90 was compared. For a line near 90 cm⁻¹ that pressure softens fast, they were −5.9 and −4.4.", "In our tests on 20 non-magnetic metals in r²SCAN, 1.5 times the k-points along each axis changed the highest line's Grüneisen parameter by 3% or less in 18, and by 10 and 14% in the other two.", "The cell's angles change too, so the axes' changes needn't add up to the volume's.", "The k-points can move a metal's low modes far: in our tests a denser mesh raised one by half in one metal, and made a large imaginary one real in another.", "The values leave out spin–orbit coupling.", "The remaining notes are on the crystal's structure and ground state.", "Without a U, r²SCAN can turn an insulating oxide or halide with moments into a metal.", "r²SCAN can give a metal moments that are too large, or that the real one lacks, and can choose the wrong order."], "caution": "Some of these results are doubtful; see the notes after them.", "values": {"highest_mode_slope_cm-1_per_GPa": 10.1, "highest_mode_gruneisen_parameter": 1.69, "least_gruneisen_parameter_of_modes_from_50_cm-1": 0.32, "modes": [{"frequency_cm-1": 46, "symmetry": "Au", "allowed_in": "infrared", "gruneisen_parameter": null, "slope_cm-1_per_GPa": null, "kinetic_energy_and_motion": "Ba 60%, Ir 30%"}, {"frequency_cm-1": 51, "symmetry": "Au", "allowed_in": "infrared", "gruneisen_parameter": 2.8, "slope_cm-1_per_GPa": 1.3, "kinetic_energy_and_motion": "Ba 57%, Ir 31%"}, {"frequency_cm-1": 52, "symmetry": "Ag", "allowed_in": "Raman", "gruneisen_parameter": 4.0, "slope_cm-1_per_GPa": 1.9, "kinetic_energy_and_motion": "Ba 63%, Ir 21%, O 16%"}, {"frequency_cm-1": 56, "symmetry": "Bu", "allowed_in": "infrared", "gruneisen_parameter": 4.5, "slope_cm-1_per_GPa": 2.3, "kinetic_energy_and_motion": "Ba 94%"}, {"frequency_cm-1": 58, "symmetry": "Au", "allowed_in": "infrared", "gruneisen_parameter": 2.4, "slope_cm-1_per_GPa": 1.2, "kinetic_energy_and_motion": "Ba 74%, Ir 20%"}, {"frequency_cm-1": 58, "symmetry": "Ag", "allowed_in": "Raman", "gruneisen_parameter": 2.6, "slope_cm-1_per_GPa": 1.4, "kinetic_energy_and_motion": "Ba 50%, Ir 34%, O 16%"}, {"frequency_cm-1": 65, "symmetry": "Ag", "allowed_in": "Raman", "gruneisen_parameter": 1.1, "slope_cm-1_per_GPa": 0.7, "kinetic_energy_and_motion": "Ba 79%"}, {"frequency_cm-1": 71, "symmetry": "Bg", "allowed_in": "Raman", "gruneisen_parameter": 2.6, "slope_cm-1_per_GPa": 1.7, "kinetic_energy_and_motion": "Ba 96%"}, {"frequency_cm-1": 78, "symmetry": "Bg", "allowed_in": "Raman", "gruneisen_parameter": 2.0, "slope_cm-1_per_GPa": 1.4, "kinetic_energy_and_motion": "Ba 90%"}, {"frequency_cm-1": 84, "symmetry": "Bu", "allowed_in": "infrared", "gruneisen_parameter": 2.6, "slope_cm-1_per_GPa": 1.9, "kinetic_energy_and_motion": "Ba 87%"}, {"frequency_cm-1": 85, "symmetry": "Au", "allowed_in": "infrared", "gruneisen_parameter": 3.1, "slope_cm-1_per_GPa": 2.4, "kinetic_energy_and_motion": "Ba 69%, Ir 24%"}, {"frequency_cm-1": 89, "symmetry": "Bg", "allowed_in": "Raman", "gruneisen_parameter": 1.9, "slope_cm-1_per_GPa": 1.6, "kinetic_energy_and_motion": "Ba 86%"}, {"frequency_cm-1": 90, "symmetry": "Ag", "allowed_in": "Raman", "gruneisen_parameter": 1.9, "slope_cm-1_per_GPa": 1.6, "kinetic_energy_and_motion": "Ba 82%"}, {"frequency_cm-1": 93, "symmetry": "Bu", "allowed_in": "infrared", "gruneisen_parameter": 2.7, "slope_cm-1_per_GPa": 2.3, "kinetic_energy_and_motion": "Ba 81%"}, {"frequency_cm-1": 98, "symmetry": "Bg", "allowed_in": "Raman", "gruneisen_parameter": 2.7, "slope_cm-1_per_GPa": 2.4, "kinetic_energy_and_motion": "Ba 74%, Ir 20%"}, {"frequency_cm-1": 100, "symmetry": "Bu", "allowed_in": "infrared", "gruneisen_parameter": 2.3, "slope_cm-1_per_GPa": 2.1, "kinetic_energy_and_motion": "Ir 41%, Ba 41%, O 18%"}, {"frequency_cm-1": 104, "symmetry": "Au", "allowed_in": "infrared", "gruneisen_parameter": 2.9, "slope_cm-1_per_GPa": 2.8, "kinetic_energy_and_motion": "Ba 78%, Ir 16%"}, {"frequency_cm-1": 106, "symmetry": "Ag", "allowed_in": "Raman", "gruneisen_parameter": 2.5, "slope_cm-1_per_GPa": 2.4, "kinetic_energy_and_motion": "Ba 90%"}, {"frequency_cm-1": 108, "symmetry": "Au", "allowed_in": "infrared", "gruneisen_parameter": 5.2, "slope_cm-1_per_GPa": 5.1, "kinetic_energy_and_motion": "Ba 56%, Ir 33%"}, {"frequency_cm-1": 112, "symmetry": "Bg", "allowed_in": "Raman", "gruneisen_parameter": 2.6, "slope_cm-1_per_GPa": 2.6, "kinetic_energy_and_motion": "Ba 88%"}, {"frequency_cm-1": 113, "symmetry": "Bu", "allowed_in": "infrared", "gruneisen_parameter": 2.1, "slope_cm-1_per_GPa": 2.2, "kinetic_energy_and_motion": "Ir 48%, Ba 34%, O 18%"}, {"frequency_cm-1": 115, "symmetry": "Ag", "allowed_in": "Raman", "gruneisen_parameter": 1.8, "slope_cm-1_per_GPa": 1.9, "kinetic_energy_and_motion": "Ba 72%, Ir 21%"}, {"frequency_cm-1": 118, "symmetry": "Bg", "allowed_in": "Raman", "gruneisen_parameter": 1.5, "slope_cm-1_per_GPa": 1.6, "kinetic_energy_and_motion": "Ba 74%, Ir 19%"}, {"frequency_cm-1": 119, "symmetry": "Au", "allowed_in": "infrared", "gruneisen_parameter": 3.5, "slope_cm-1_per_GPa": 3.8, "kinetic_energy_and_motion": "Ir 62%, Ba 26%"}, {"frequency_cm-1": 120, "symmetry": "Bu", "allowed_in": "infrared", "gruneisen_parameter": 2.1, "slope_cm-1_per_GPa": 2.3, "kinetic_energy_and_motion": "Ba 54%, Ir 37%"}, {"frequency_cm-1": 123, "symmetry": "Bg", "allowed_in": "Raman", "gruneisen_parameter": 1.4, "slope_cm-1_per_GPa": 1.6, "kinetic_energy_and_motion": "Ir 48%, Ba 39%"}, {"frequency_cm-1": 126, "symmetry": "Bu", "allowed_in": "infrared", "gruneisen_parameter": 1.5, "slope_cm-1_per_GPa": 1.7, "kinetic_energy_and_motion": "Ir 59%, Ba 30%"}, {"frequency_cm-1": 130, "symmetry": "Ag", "allowed_in": "Raman", "gruneisen_parameter": 1.8, "slope_cm-1_per_GPa": 2.1, "kinetic_energy_and_motion": "Ba 91%"}, {"frequency_cm-1": 131, "symmetry": "Au", "allowed_in": "infrared", "gruneisen_parameter": 3.5, "slope_cm-1_per_GPa": 4.1, "kinetic_energy_and_motion": "Ba 47%, Ir 44%"}, {"frequency_cm-1": 133, "symmetry": "Au", "allowed_in": "infrared", "gruneisen_parameter": 2.2, "slope_cm-1_per_GPa": 2.7, "kinetic_energy_and_motion": "Ba 64%, Ir 28%"}, {"frequency_cm-1": 141, "symmetry": "Ag", "allowed_in": "Raman", "gruneisen_parameter": 2.1, "slope_cm-1_per_GPa": 2.6, "kinetic_energy_and_motion": "Ir 53%, Ba 34%"}, {"frequency_cm-1": 141, "symmetry": "Bu", "allowed_in": "infrared", "gruneisen_parameter": 1.5, "slope_cm-1_per_GPa": 1.9, "kinetic_energy_and_motion": "Ir 48%, Ba 40%"}, {"frequency_cm-1": 142, "symmetry": "Bg", "allowed_in": "Raman", "gruneisen_parameter": 1.8, "slope_cm-1_per_GPa": 2.3, "kinetic_energy_and_motion": "Ir 43%, O 30%, Ba 27%"}, {"frequency_cm-1": 152, "symmetry": "Bu", "allowed_in": "infrared", "gruneisen_parameter": 1.7, "slope_cm-1_per_GPa": 2.3, "kinetic_energy_and_motion": "Ba 45%, O 29%, Ir 27%"}, {"frequency_cm-1": 156, "symmetry": "Bg", "allowed_in": "Raman", "gruneisen_parameter": 1.6, "slope_cm-1_per_GPa": 2.2, "kinetic_energy_and_motion": "Ir 45%, O 42%"}, {"frequency_cm-1": 160, "symmetry": "Ag", "allowed_in": "Raman", "gruneisen_parameter": 0.9, "slope_cm-1_per_GPa": 1.4, "kinetic_energy_and_motion": "O 50%, Ir 26%, Ba 24%"}, {"frequency_cm-1": 161, "symmetry": "Au", "allowed_in": "infrared", "gruneisen_parameter": 1.1, "slope_cm-1_per_GPa": 1.6, "kinetic_energy_and_motion": "Ir 65%, O 26%"}, {"frequency_cm-1": 168, "symmetry": "Bu", "allowed_in": "infrared", "gruneisen_parameter": 2.6, "slope_cm-1_per_GPa": 3.9, "kinetic_energy_and_motion": "Ir 76%, O 22%"}, {"frequency_cm-1": 171, "symmetry": "Au", "allowed_in": "infrared", "gruneisen_parameter": 1.39, "slope_cm-1_per_GPa": 2.2, "kinetic_energy_and_motion": "Ir 71%, O 20%"}, {"frequency_cm-1": 179, "symmetry": "Ag", "allowed_in": "Raman", "gruneisen_parameter": 1.6, "slope_cm-1_per_GPa": 2.6, "kinetic_energy_and_motion": "O 91%"}, {"frequency_cm-1": 180, "symmetry": "Bg", "allowed_in": "Raman", "gruneisen_parameter": 1.42, "slope_cm-1_per_GPa": 2.3, "kinetic_energy_and_motion": "O 76%, Ir 16%"}, {"frequency_cm-1": 211, "symmetry": "Bu", "allowed_in": "infrared", "gruneisen_parameter": 0.36, "slope_cm-1_per_GPa": 0.7, "kinetic_energy_and_motion": "O 64%, Ir 31%"}, {"frequency_cm-1": 211, "symmetry": "Au", "allowed_in": "infrared", "gruneisen_parameter": 0.41, "slope_cm-1_per_GPa": 0.8, "kinetic_energy_and_motion": "O 82%, Ir 16%"}, {"frequency_cm-1": 217, "symmetry": "Ag", "allowed_in": "Raman", "gruneisen_parameter": 1.66, "slope_cm-1_per_GPa": 3.3, "kinetic_energy_and_motion": "O 56%, Ir 40%"}, {"frequency_cm-1": 219, "symmetry": "Bg", "allowed_in": "Raman", "gruneisen_parameter": 0.6, "slope_cm-1_per_GPa": 1.2, "kinetic_energy_and_motion": "O 64%, Ir 35%"}, {"frequency_cm-1": 228, "symmetry": "Ag", "allowed_in": "Raman", "gruneisen_parameter": 1.15, "slope_cm-1_per_GPa": 2.4, "kinetic_energy_and_motion": "O 95%"}, {"frequency_cm-1": 229, "symmetry": "Au", "allowed_in": "infrared", "gruneisen_parameter": 0.73, "slope_cm-1_per_GPa": 1.5, "kinetic_energy_and_motion": "O 73%, Ir 24%"}, {"frequency_cm-1": 244, "symmetry": "Bu", "allowed_in": "infrared", "gruneisen_parameter": 0.93, "slope_cm-1_per_GPa": 2.0, "kinetic_energy_and_motion": "O 84%, Ir 16%"}, {"frequency_cm-1": 249, "symmetry": "Bg", "allowed_in": "Raman", "gruneisen_parameter": 1.37, "slope_cm-1_per_GPa": 3.1, "kinetic_energy_and_motion": "O 95%"}, {"frequency_cm-1": 259, "symmetry": "Bu", "allowed_in": "infrared", "gruneisen_parameter": 0.32, "slope_cm-1_per_GPa": 0.7, "kinetic_energy_and_motion": "O 85%"}, {"frequency_cm-1": 275, "symmetry": "Bg", "allowed_in": "Raman", "gruneisen_parameter": 1.07, "slope_cm-1_per_GPa": 2.7, "kinetic_energy_and_motion": "O 91%"}, {"frequency_cm-1": 281, "symmetry": "Ag", "allowed_in": "Raman", "gruneisen_parameter": 0.97, "slope_cm-1_per_GPa": 2.5, "kinetic_energy_and_motion": "O 94%"}, {"frequency_cm-1": 292, "symmetry": "Au", "allowed_in": "infrared", "gruneisen_parameter": 1.07, "slope_cm-1_per_GPa": 2.8, "kinetic_energy_and_motion": "O 92%"}, {"frequency_cm-1": 300, "symmetry": "Bg", "allowed_in": "Raman", "gruneisen_parameter": 0.94, "slope_cm-1_per_GPa": 2.6, "kinetic_energy_and_motion": "O 94%"}, {"frequency_cm-1": 303, "symmetry": "Ag", "allowed_in": "Raman", "gruneisen_parameter": 0.72, "slope_cm-1_per_GPa": 2.0, "kinetic_energy_and_motion": "O 86%"}, {"frequency_cm-1": 311, "symmetry": "Bu", "allowed_in": "infrared", "gruneisen_parameter": 0.49, "slope_cm-1_per_GPa": 1.4, "kinetic_energy_and_motion": "O 93%"}, {"frequency_cm-1": 311, "symmetry": "Ag", "allowed_in": "Raman", "gruneisen_parameter": 0.39, "slope_cm-1_per_GPa": 1.1, "kinetic_energy_and_motion": "O 91%"}, {"frequency_cm-1": 314, "symmetry": "Au", "allowed_in": "infrared", "gruneisen_parameter": 0.76, "slope_cm-1_per_GPa": 2.2, "kinetic_energy_and_motion": "O 96%"}, {"frequency_cm-1": 329, "symmetry": "Bu", "allowed_in": "infrared", "gruneisen_parameter": 0.76, "slope_cm-1_per_GPa": 2.3, "kinetic_energy_and_motion": "O 94%"}, {"frequency_cm-1": 333, "symmetry": "Bu", "allowed_in": "infrared", "gruneisen_parameter": 0.88, "slope_cm-1_per_GPa": 2.6, "kinetic_energy_and_motion": "O 96%"}, {"frequency_cm-1": 338, "symmetry": "Bg", "allowed_in": "Raman", "gruneisen_parameter": 0.64, "slope_cm-1_per_GPa": 2.0, "kinetic_energy_and_motion": "O 98%"}, {"frequency_cm-1": 338, "symmetry": "Au", "allowed_in": "infrared", "gruneisen_parameter": 1.11, "slope_cm-1_per_GPa": 3.4, "kinetic_energy_and_motion": "O 91%"}, {"frequency_cm-1": 348, "symmetry": "Au", "allowed_in": "infrared", "gruneisen_parameter": 0.8, "slope_cm-1_per_GPa": 2.5, "kinetic_energy_and_motion": "O 98%"}, {"frequency_cm-1": 353, "symmetry": "Au", "allowed_in": "infrared", "gruneisen_parameter": 0.43, "slope_cm-1_per_GPa": 1.4, "kinetic_energy_and_motion": "O 97%"}, {"frequency_cm-1": 354, "symmetry": "Bg", "allowed_in": "Raman", "gruneisen_parameter": 0.44, "slope_cm-1_per_GPa": 1.4, "kinetic_energy_and_motion": "O 96%"}, {"frequency_cm-1": 354, "symmetry": "Ag", "allowed_in": "Raman", "gruneisen_parameter": 0.45, "slope_cm-1_per_GPa": 1.4, "kinetic_energy_and_motion": "O 91%"}, {"frequency_cm-1": 360, "symmetry": "Bu", "allowed_in": "infrared", "gruneisen_parameter": 0.59, "slope_cm-1_per_GPa": 1.9, "kinetic_energy_and_motion": "O 90%"}, {"frequency_cm-1": 404, "symmetry": "Bg", "allowed_in": "Raman", "gruneisen_parameter": 1.25, "slope_cm-1_per_GPa": 4.6, "kinetic_energy_and_motion": "O 95%; stretches Ir–O"}, {"frequency_cm-1": 415, "symmetry": "Ag", "allowed_in": "Raman", "gruneisen_parameter": 1.12, "slope_cm-1_per_GPa": 4.2, "kinetic_energy_and_motion": "O 95%; stretches Ir–O"}, {"frequency_cm-1": 417, "symmetry": "Au", "allowed_in": "infrared", "gruneisen_parameter": 1.09, "slope_cm-1_per_GPa": 4.1, "kinetic_energy_and_motion": "O 91%; stretches Ir–O"}, {"frequency_cm-1": 420, "symmetry": "Bu", "allowed_in": "infrared", "gruneisen_parameter": 0.81, "slope_cm-1_per_GPa": 3.1, "kinetic_energy_and_motion": "O 94%; stretches Ir–O"}, {"frequency_cm-1": 424, "symmetry": "Au", "allowed_in": "infrared", "gruneisen_parameter": 0.95, "slope_cm-1_per_GPa": 3.6, "kinetic_energy_and_motion": "O 94%; stretches Ir–O"}, {"frequency_cm-1": 426, "symmetry": "Bu", "allowed_in": "infrared", "gruneisen_parameter": 1.27, "slope_cm-1_per_GPa": 4.9, "kinetic_energy_and_motion": "O 95%; stretches Ir–O"}, {"frequency_cm-1": 430, "symmetry": "Ag", "allowed_in": "Raman", "gruneisen_parameter": 0.92, "slope_cm-1_per_GPa": 3.6, "kinetic_energy_and_motion": "O 93%; stretches Ir–O"}, {"frequency_cm-1": 442, "symmetry": "Bg", "allowed_in": "Raman", "gruneisen_parameter": 0.77, "slope_cm-1_per_GPa": 3.1, "kinetic_energy_and_motion": "O 92%; stretches Ir–O"}, {"frequency_cm-1": 443, "symmetry": "Au", "allowed_in": "infrared", "gruneisen_parameter": 0.94, "slope_cm-1_per_GPa": 3.8, "kinetic_energy_and_motion": "O 92%; stretches Ir–O"}, {"frequency_cm-1": 462, "symmetry": "Bu", "allowed_in": "infrared", "gruneisen_parameter": 0.83, "slope_cm-1_per_GPa": 3.5, "kinetic_energy_and_motion": "O 91%; stretches Ir–O"}, {"frequency_cm-1": 471, "symmetry": "Bg", "allowed_in": "Raman", "gruneisen_parameter": 0.91, "slope_cm-1_per_GPa": 3.9, "kinetic_energy_and_motion": "O 89%; stretches Ir–O"}, {"frequency_cm-1": 483, "symmetry": "Ag", "allowed_in": "Raman", "gruneisen_parameter": 0.78, "slope_cm-1_per_GPa": 3.4, "kinetic_energy_and_motion": "O 92%; stretches Ir–O"}, {"frequency_cm-1": 504, "symmetry": "Au", "allowed_in": "infrared", "gruneisen_parameter": 0.93, "slope_cm-1_per_GPa": 4.3, "kinetic_energy_and_motion": "O 86%; stretches Ir–O"}, {"frequency_cm-1": 523, "symmetry": "Bu", "allowed_in": "infrared", "gruneisen_parameter": 0.93, "slope_cm-1_per_GPa": 4.4, "kinetic_energy_and_motion": "O 85%, Ir 15%; stretches Ir–O"}, {"frequency_cm-1": 526, "symmetry": "Bg", "allowed_in": "Raman", "gruneisen_parameter": 1.17, "slope_cm-1_per_GPa": 5.6, "kinetic_energy_and_motion": "O 98%; stretches Ir–O"}, {"frequency_cm-1": 531, "symmetry": "Au", "allowed_in": "infrared", "gruneisen_parameter": 1.23, "slope_cm-1_per_GPa": 5.9, "kinetic_energy_and_motion": "O 92%; stretches Ir–O"}, {"frequency_cm-1": 532, "symmetry": "Bu", "allowed_in": "infrared", "gruneisen_parameter": 0.71, "slope_cm-1_per_GPa": 3.4, "kinetic_energy_and_motion": "O 87%; stretches Ir–O"}, {"frequency_cm-1": 546, "symmetry": "Au", "allowed_in": "infrared", "gruneisen_parameter": 0.9, "slope_cm-1_per_GPa": 4.5, "kinetic_energy_and_motion": "O 90%; stretches Ir–O"}, {"frequency_cm-1": 548, "symmetry": "Bg", "allowed_in": "Raman", "gruneisen_parameter": 0.97, "slope_cm-1_per_GPa": 4.8, "kinetic_energy_and_motion": "O 99%; stretches Ir–O"}, {"frequency_cm-1": 550, "symmetry": "Ag", "allowed_in": "Raman", "gruneisen_parameter": 1.0, "slope_cm-1_per_GPa": 5.0, "kinetic_energy_and_motion": "O 97%; stretches Ir–O"}, {"frequency_cm-1": 562, "symmetry": "Au", "allowed_in": "infrared", "gruneisen_parameter": 0.75, "slope_cm-1_per_GPa": 3.8, "kinetic_energy_and_motion": "O 90%; stretches Ir–O"}, {"frequency_cm-1": 565, "symmetry": "Bu", "allowed_in": "infrared", "gruneisen_parameter": 0.73, "slope_cm-1_per_GPa": 3.8, "kinetic_energy_and_motion": "O 92%; stretches Ir–O"}, {"frequency_cm-1": 568, "symmetry": "Ag", "allowed_in": "Raman", "gruneisen_parameter": 0.74, "slope_cm-1_per_GPa": 3.8, "kinetic_energy_and_motion": "O 98%; stretches Ir–O"}, {"frequency_cm-1": 568, "symmetry": "Bg", "allowed_in": "Raman", "gruneisen_parameter": 0.73, "slope_cm-1_per_GPa": 3.8, "kinetic_energy_and_motion": "O 98%; stretches Ir–O"}, {"frequency_cm-1": 571, "symmetry": "Ag", "allowed_in": "Raman", "gruneisen_parameter": 0.66, "slope_cm-1_per_GPa": 3.4, "kinetic_energy_and_motion": "O 99%; stretches Ir–O"}, {"frequency_cm-1": 604, "symmetry": "Bu", "allowed_in": "infrared", "gruneisen_parameter": 1.06, "slope_cm-1_per_GPa": 5.8, "kinetic_energy_and_motion": "O 96%; stretches Ir–O"}, {"frequency_cm-1": 617, "symmetry": "Bg", "allowed_in": "Raman", "gruneisen_parameter": 0.7, "slope_cm-1_per_GPa": 4.0, "kinetic_energy_and_motion": "O 98%; stretches Ir–O"}, {"frequency_cm-1": 636, "symmetry": "Ag", "allowed_in": "Raman", "gruneisen_parameter": 1.34, "slope_cm-1_per_GPa": 7.7, "kinetic_energy_and_motion": "O 98%; stretches Ir–O"}, {"frequency_cm-1": 646, "symmetry": "Bu", "allowed_in": "infrared", "gruneisen_parameter": 1.92, "slope_cm-1_per_GPa": 11.3, "kinetic_energy_and_motion": "O 98%; stretches Ir–O"}, {"frequency_cm-1": 650, "symmetry": "Ag", "allowed_in": "Raman", "gruneisen_parameter": 1.34, "slope_cm-1_per_GPa": 7.9, "kinetic_energy_and_motion": "O 98%; stretches Ir–O"}, {"frequency_cm-1": 660, "symmetry": "Bg", "allowed_in": "Raman", "gruneisen_parameter": 1.69, "slope_cm-1_per_GPa": 10.1, "kinetic_energy_and_motion": "O 98%; stretches Ir–O"}, {"frequency_cm-1": 663, "symmetry": "Au", "allowed_in": "infrared", "gruneisen_parameter": 1.69, "slope_cm-1_per_GPa": 10.1, "kinetic_energy_and_motion": "O 98%; stretches Ir–O"}], "bulk_modulus_GPa": 110, "percent_change_of_axes_for_1_percent_of_volume": {"a": 0.29, "b": 0.33, "c": 0.37}}, "structure": {"cell": {"a": 7.273, "b": 13.118, "c": 5.786, "beta": 112.56}, "sites": [["Ba", "4e", 0.0834, 0.1373, 0.5355], ["Ba", "4e", 0.4843, 0.1104, 0.2381], ["Ir", "2a", 0, 0, 0], ["Ir", "4e", 0.2411, 0.6499, 0.6332], ["O", "4e", 0.0743, 0.151, 0.0224], ["O", "4e", 0.2224, 0.5256, 0.8393], ["O", "4e", 0.2114, 0.5416, 0.3661], ["O", "4e", 0.2364, 0.7272, 0.9319], ["O", "4e", 0.4697, 0.1493, 0.7297]], "relaxed_in": "r²SCAN", "starting_structure": "a measured one from the Crystallography Open Database"}, "ground_state": {"method": "r²SCAN", "program": "dft", "energy_above_hull_meV_per_atom": 0, "magnetic_order": "ferromagnetic", "kind_of_order_is_decided_in_this_method": false}, "notes_on_the_results": {"notes": ["If it's really a metal, free electrons largely hide the infrared lines.", "A separate calculation of its harmonic spectrum, by frozen waves, found no imaginary mode at its own wavevectors.", "The remaining notes are on the crystal's structure and ground state.", "The magnetic order is undecided, since the lowest states are too close to rank with confidence.", "Spin–orbit coupling takes the ground state's density of states at the Fermi level from 0.24 to 0.36 per eV per atom.", "Spin–orbit coupling takes the ground state's largest spin moment from 0.21 to 0.08 μB."]}, "run_times": {"this_property": ["r²SCAN relaxation in a fixed cell, 7 runs (34 atoms, 168 k-points, spin-polarised): from 2.2 min (2 steps) to 4.9 min (7 steps) on 16 vCPUs (AMD EPYC), summing to 26 min.", "r²SCAN finite-difference Γ-point phonons with their ground state, 3 runs (34 atoms, 168 k-points, spin-polarised): 5.0 to 5.5 h each on 16 vCPUs (AMD EPYC), summing to 16 h.", "Together these used 262 vCPU-hours."]}}